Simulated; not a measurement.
{"formula": "CaGaGe", "space_group": "P6_3/mmc", "property": "barrier to an atom's migration", "of": {"atom": "Ca", "mechanism": "vacancy", "path": "the easiest"}, "method": {"name": "r²SCAN in a supercell, on paths from nudged elastic bands in the learned potential PET-MAD", "program": "The DFT code, with UPET 0.3.1 and ASE 3.30 for the paths", "known_error": ""}, "notes": ["The barrier is the least energy, above the lowest form of one isolated vacancy, at which the hops that were found join into an endless path. The energy to make the vacancy, its binding to other defects, and zero-point motion are left out.", "The supercell has 108 atoms and repeats every 12.6 Å, with the crystal's lattice held. The vacancy is neutral, since the crystal is a metal.", "The potential's own figures and the size corrections come from structures that the learned potential PET-MAD relaxed and DFT didn't. The potential was trained on r²SCAN.", "Only hops between Ca's own sites were tried, though in an alloy a path through another element's may be lower.", "Each energy has its own size correction, for the strain between the defect and its periodic copies, which the potential finds in a cell of 324 atoms.", "An element's sites are numbered in the order in which the structure lists them.", "The search follows a limited number of forms and hops, and can miss a lower path.", "Fixed settings of the search for hops, unless a run says otherwise: BFGS relaxes the defect's forms to 0.015 eV/Å or for 150 steps, whichever comes first. Each hop is first relaxed halfway along, in up to 5 of the roomiest ways past the atoms in between. Only hops that may bear on a barrier, and a few more, get a band, by one of those ways. Another way gets one only if its middle lies below that band's top, so a lower way can be missed. A band starts with 5 to 9 images between its ends, and has springs of 1 eV/Å² and the improved tangent. FIRE moves it to 0.3 eV/Å or for 25 steps, and then, with its top image climbing and looser limits for the others, to 0.04 eV/Å or for 80 steps. A band that passes a resting place is split there. A top image that hasn't settled is then moved on its own, by BFGS. A hop is given up if its ends relax to other places, if over 0.12 eV/Å is left on its top image, or if an atom jumps over 2.2 Å between images. In a larger cell BFGS relaxes each form and saddle to 0.01 eV/Å or for 110 steps, with a saddle kept from moving along its unstable mode, or along its band if none is found. It counts as lost there if its fastest atom's distance to one of its 4 nearest neighbours changes by over 0.3 Å. Any band still running 120 minutes into the search is stopped, and so is any relaxation at 180 minutes.", "Fixed settings of the denser bands in PET-MAD: up to 12 hops that still have no saddle, and may decide the easiest path or the barrier that was asked for, get such bands from two starts, and keep the lower. Those have 7 to 35 images between their ends, whatever number the run has set, and springs of 5 eV/Å². FIRE moves them whole for up to 250 steps, and only then do their top images climb, by BFGS. They are given up 220 minutes into the search, and in this potential the search's other two limits on time are 180 minutes longer than usual.", "Fixed settings of DFT's correction of a hop: it takes up to 10 quasi-Newton steps, which start from the potential's force constants and move no atom over 0.2 Å. They end once the next is predicted to change the energy by under 0.02 eV, or 0.06 after the last that is allowed, and that change is added. A saddle whose first forces reach 0.15 eV/Å (rms) is also tested by a step off it, if any step is left."], "caution": "The crystal's structure or ground state is in some doubt; see the notes after the results.", "values": {"barrier_eV": 1.79, "path_crosses_the_crystal": "in the ab plane", "hops_calculated_in_DFT": [{"between": "Ca2 and Ca2", "length_Å": 4.19, "direction": "along a", "saddle_above_the_lowest_form_eV": 1.79}], "neighbours_of_the_moving_atom": {"at_the_limiting_saddle": "2 Ge at 2.90 Å and 6 Ga at 2.92 to 3.25 Å", "nearest_other_atom_there": "Ca at 3.58 Å", "nearest_Ge_there_had_they_not_moved": "2.61 Å", "nearest_Ge_when_it_is_on_its_lattice_site": "6 at 3.43 Å"}, "size_correction_in_the_barrier_eV": -0.12, "by_the_learned_potential_alone": {"barrier_eV": 1.76, "energies_along_the_limiting_hop_without_size_correction_eV": [0.0, 0.27, 0.78, 1.33, 1.73, 1.88, 1.74, 1.3, 0.76, 0.26, 0.0], "limiting_hop_bows_by_Å": 0.4}}, "structure": {"cell": {"a": 4.186, "c": 17.503}, "sites": [["Ca", "2a", 0, 0, 0], ["Ca", "2b", 0, 0, 0.25], ["Ga", "4f", "1/3", "2/3", 0.152], ["Ge", "4f", "1/3", "2/3", 0.6113]], "relaxed_in": "r²SCAN", "starting_structure": "a measured one from the Crystallography Open Database"}, "ground_state": {"method": "r²SCAN", "program": "dft", "energy_above_hull_meV_per_atom": 0, "magnetic_order": "none"}, "notes_on_the_results": {"notes": ["As the potential relaxes it, without DFT, the vacancy is lowest at Ca2. It is 1.08 eV higher at Ca1.", "On the potential's vacancy and saddle, r²SCAN found forces of 0.06 eV/Å (rms). Relaxing them in r²SCAN moved atoms by up to 0.17 Å. That took 1 step for the vacancy and 1 step for the saddle.", "Of 4 candidate hops, the potential has a finished band for 3. With no correction for the cell's size, it has the limiting hop's top at 1.88 eV. The lowest hops that this calculation left to the potential are one from Ca1 to Ca1, of 4.19 Å along a, with its top at 2.73 eV; one from Ca2 to Ca1, of 4.38 Å along c, at 3.98 eV. Those with no finished band include one from Ca2 to Ca1, of 6.06 Å, whose roughly relaxed middle lies at 4.72 eV.", "Joining hops into one network in all three directions takes 3.85 eV, by a calculation that rests partly on structures which only the potential relaxed.", "In the supercell the potential has 1.88 eV for the saddle that limits its own easiest path, and on the same structures, with no atom moved, a second potential, PET-OMat, has 1.73 eV.", "The remaining notes are on the crystal's structure and ground state.", "Learned potentials relaxed some other structures of this formula and put them higher, and DFT didn't calculate them, so one may still be lower."]}, "run_times": {"this_property": ["The learned potential PET-MAD, relaxations and nudged elastic bands for a vacancy's hops, then single points of the smaller cell in PET-OMat (107 atoms, at least 3 paths, minima and saddles relaxed again with 323 atoms): 8.0 min on 16 vCPUs (AMD EPYC).", "The learned potential PET-MAD, finite-difference Hessian to precondition DFT's steps, 2 runs (107 atoms): 77 to 80 s each on 4 vCPUs (Intel Xeon).", "r²SCAN single point, 4 runs (107 atoms, 48 k-points): 1.9 to 3.6 min each on 16 vCPUs (AMD EPYC), summing to 12 min.", "Together these used 5.4 vCPU-hours."]}}